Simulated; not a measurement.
{"material": "anatase TiO₂ with 1 Dy for Ti and 1 interstitial H in 16 formula units, in the lowest arrangement found, stress-free", "wanted": "its permittivity, soft modes and gap, as a capacitor's dielectric", "series": ["anatase TiO₂ with 1 M for Ti and 1 interstitial H in 16 formula units, in the lowest arrangement found, stress-free: M changes", "anatase TiO₂ with n times 1 Dy for Ti and 1 interstitial H, in the lowest arrangement found, stress-free: the share changes", "anatase TiO₂ with 1 Dy for Ti in 16 formula units, made neutral, in the lowest arrangement found, stress-free: what makes it neutral changes"], "method": "Plane-wave PAW DFT in VASP 6.6.1 (a patched build, r10), at 0 K and without spin, in a neutral periodic cell, Ti₁₅DyHO₃₂. It has a cutoff of 600 eV, mostly the GW potentials, a correction for Pulay stress, and 4 k-points, moved a quarter of a step off Γ. The 4f shell of Dy is held in the core. The learned potential PET-MAD relaxed all 12 distinct arrangements of the added and missing atoms. It then searched for distortions from 202 shaken starts, and PBEsol relaxed its lowest 4 minima and went on from the lowest. The arrangements had two searches, of which the second and longer favoured symmetric ones, and replaced the first only if PBEsol put it 3 meV per formula unit lower. Each functional relaxed the atoms and the lattice itself, and went on downhill wherever a vibration at Γ was unstable, alone or with a strain, whose stiffness was taken from the learned potential. So only distortions with this cell's period were tried. Force constants are by central differences: along all 144 directions in PBEsol, and along the soft and polar ones (25 in r²SCAN+rVV10 and 27 in the LDA) in the others, with PBEsol's between the rest. Optical permittivities and Born charges are by perturbation theory, which VASP doesn't have for meta-GGAs. So each permittivity that is labelled r²SCAN+rVV10 has that functional's structure and forces, but PBEsol's optical part and Born charges on that structure. For fields of 1 MV/cm, the atoms are relaxed at fixed strain under the field's forces on their zero-field Born charges, with the symmetry that the field leaves. Gaps are on a finer mesh through Γ. A hybrid's is for the r²SCAN+rVV10 structure, as PBEsol's gap there plus the hybrid's change from it on a coarse mesh. The dielectric-dependent hybrid is PBE0 with its share of exact exchange set to 1 over PBEsol's mean optical permittivity there.", "definitions": "Permittivities are relative and at fixed strain, for one domain with classical ions at 0 K, and have no part from moving walls, hopping defects or carriers. a, b and c are the conventional axes of the ideal anatase structure, as this cell deforms them. Where it shears them, values along a, b and c are along the three perpendicular directions that lie nearest to them. A mean is a third of the trace. A numerical range is for every force constant being 0.1 eV/Å² stiffer or softer, and a permittivity is given as over a value where a direction that carries a dipole is too flat to resolve. The permittivity between two fields is the change in electric displacement over the change in field, each applied to the relaxed cell. An axis's soft mode is the lowest transverse vibration that gives at least a tenth of the ions' permittivity along it, or else the one that gives most. Where several give about a tenth, a slight change in the forces can change which that is. A negative frequency is an imaginary one. A polar distortion is one that allows a polarisation which the ions on their ideal sites wouldn't, and may be only a dopant's off-centring. Shifts are from the nearest ideal sites, less the anions' mean shift. Their polarisation has no part from the electrons, and includes that of the atoms that move around a dopant or vacancy, which isn't ferroelectricity. Space groups hold within 0.012 Å, and coordinations are Hoppe's effective ones. A cell's framework is the bonds of the cations on Ti's sites, up to 1.3 times each one's mean length. The cell counts as its phase while it keeps most of the ideal framework's bonds, gains few others, and keeps roughly its shape, so it may be tilted, distorted, or rebuilt around a dopant.", "known_errors": ["Against measurements, where the first method is judged by marks that were set beforehand. In these checks alone, a cell with any polar distortion counts as having a 1/ε of 0, since none of the measured crystals is ferroelectric.", "1/ε of rutile, anatase, SnO₂ and GeO₂ at room temperature, in r²SCAN+rVV10, PBEsol and the LDA: 7 values are off by a mean 27%, 31% and 21%, or with signs −23%, −31% and −19% (mark 20%). That misses.", "1/ε of rutile, titanates and BaZrO₃ under 50 K, in r²SCAN+rVV10, PBEsol and the LDA: 6 values are off by a mean 32%, 49% and 31%, or with signs −27%, −49% and −2.7% (mark 20%). That misses.", "1/ε between undoped oxides or their axes, in r²SCAN+rVV10, PBEsol and the LDA: 20 changes are off by 23%, 24% and 26% of their mean size (mark 50%); the sign is right in 20, 20 and 20 of 20 (mark 80%). That passes. Scored again afterwards, with each polar cell's own permittivity: 20 changes are off by 24%, 26% and 26% of their mean size; the sign is right in 20, 19 and 20 of 20.", "1/ε with doping or alloying, in rutile, perovskites and MgO, where Al in rutile has only a sign, in r²SCAN+rVV10, PBEsol and the LDA: 7 changes are off by 132%, 122% and 136% of their mean size (mark 50%); the sign is right in 8, 5 and 7 of 10 (mark 80%). That misses. Scored again afterwards, with each polar cell's own permittivity: 7 changes are off by 62%, 72% and 63% of their mean size; the sign is right in 8, 6 and 7 of 10.", "SrTiO₃'s permittivity between ±1 MV/cm at room temperature, from a fit that is probably extrapolated, and which of two directions in rutile a field lowers more, in r²SCAN+rVV10, PBEsol and the LDA: 1 value is off by 39%, 54% and 17%, or with signs 39%, 54% and 17% (mark 30%); the sign is right in 1, 1 and 1 of 1 (mark 100%). That misses.", "Undoped oxides' soft modes at room temperature, in r²SCAN+rVV10, PBEsol and the LDA: 11 values are off by a mean 17%, 27% and 15%, or with signs −14%, −27% and −9% (mark 15%). That misses.", "Undoped oxides' lattice constants at room temperature, in r²SCAN+rVV10, PBEsol and the LDA: 12 values are off by a mean 0.2%, 0.3% and 1.2%, or with signs −0.2%, −0.3% and −1.2% (mark 0.5%). That passes.", "Undoped oxides' optical permittivity, which for the first method is PBEsol's on its structure, in r²SCAN+rVV10, PBEsol and the LDA: 7 values are off by a mean 15%, 16% and 15%, or with signs 15%, 16% and 15% (mark 10%). That misses.", "Undoped oxides' gaps, mostly optical ones, in HSE06, the dielectric-dependent hybrid, r²SCAN+rVV10, PBEsol and the LDA: 18 values are off by a mean 8%, 6%, 29%, 42% and 40%, or with signs −2.6%, 3.0%, −29%, −42% and −40% (mark 10%); 11 changes are off by 38%, 20%, 38%, 48% and 43% of their mean size (mark 50%); the sign is right in 10, 11, 10, 9 and 10 of 11 (mark 80%). That passes.", "A ferroelectric cell's permittivity is that of one frozen domain. So a dopant or strain that makes it more polar can lower it here, and yet raise it at room temperature, by bringing the Curie point nearer. No such permittivity has a check against measurements.", "A finer k-mesh moved a soft mode's force constant by up to 0.1 eV/Å² in rutile, anatase and SrTiO₃, which is about 3% of a permittivity of 100, and 30% of one of 1,000. Equivalent axes can differ by as much. Four cases were repeated whole on finer meshes, which moved their gaps by under 1%.", "In the first 63 repeats in Quantum ESPRESSO, with other potentials, PBEsol's 1/ε differed by a median 3%. Soft crystals differed more: KTaO₃'s permittivity was about 330 here and 2,500 there, and BaO's 109 and 75.", "A doped cell is one arrangement, and not an average over them. So the arrangement, and the cell's shape, can decide the sign of a change, and of a trend with the share.", "The learned potential slightly favours polar forms. Of the first 135 cells that were searched again from another seed, two ended lower, by 1 and 4 meV per formula unit. "], "doubts": ["Some of these results are doubtful; see the notes after them."], "static_permittivity_along_a_b_c": {"r²SCAN+rVV10": [52.9, 54.5, 27.1], "PBEsol": [56.0, 61.0, 28.8], "LDA": [57.5, 48.3, 26.6]}, "mean_static_permittivity": {"r²SCAN+rVV10": 44.9, "PBEsol": 48.6, "LDA": 44.1}, "optical_permittivity_along_a_b_c": {"PBEsol on the r²SCAN+rVV10 structure": [6.5, 6.39, 5.95], "PBEsol": [6.49, 6.38, 5.95], "LDA": [6.61, 6.43, 5.98]}, "along b (the most polarisable axis in PBEsol)": {"static_permittivity's_numerical_range": {"r²SCAN+rVV10": [53.1, 56.7], "PBEsol": [58.7, 66.2], "LDA": [47.0, 50.8]}, "permittivity_between_fields_of_±1_MV_per_cm": {"r²SCAN+rVV10": 53.6, "PBEsol": 59.5, "LDA": 53.4}, "polarisation_gained_in_each_field_uC_per_cm2": {"r²SCAN+rVV10": [4.66, 4.66], "PBEsol": [5.18, 5.18], "LDA": [4.08, 5.2]}, "energy_stored_in_each_field_J_per_cm3": {"r²SCAN+rVV10": [2.31, 2.31], "PBEsol": [2.55, 2.55], "LDA": [2.03, 2.7]}}, "soft_mode_along_a_b_c_per_cm": {"r²SCAN+rVV10": [251, 246, 280], "PBEsol": [227, 235, 269], "LDA": [249, 249, 331]}, "its_share_of_the_ions'_permittivity": {"r²SCAN+rVV10": [0.33, 0.52, 0.15], "PBEsol": [0.11, 0.5, 0.14], "LDA": [0.2, 0.22, 0.14]}, "the_cell's_lowest_and_highest_optical_vibration_per_cm": {"PBEsol": [54, 3434]}, "gap_eV": {"r²SCAN+rVV10": 2.57, "PBEsol": 2.18, "LDA": 2.18, "HSE06": 3.72, "dielectric-dependent hybrid": 3.61}, "dielectric-dependent_hybrid's_share_of_exact_exchange": 0.159, "space_group": {"r²SCAN+rVV10": "Pm, barely polar", "PBEsol": "Pm, barely polar", "LDA": "P1, with a polar distortion"}, "a_b_c_A": {"r²SCAN+rVV10": [3.799, 3.795, 9.723], "PBEsol": [3.795, 3.79, 9.739], "LDA": [3.759, 3.759, 9.658]}, "angles_deg": {"r²SCAN+rVV10": [90.0, 90.4, 90.0], "PBEsol": [90.0, 90.4, 90.0], "LDA": [90.2, 90.4, 90.0]}, "volume_per_formula_unit_A3": {"r²SCAN+rVV10": 35.04, "PBEsol": 35.02, "LDA": 34.12}, "mean_polar_shift_of_Ti_along_a_b_c_A": {"r²SCAN+rVV10": [0.006, 0.0, -0.005], "PBEsol": [0.003, 0.0, -0.003], "LDA": [0.002, 0.004, -0.004]}, "polarisation_of_the_ions'_shifts_by_formal_charges_uC_per_cm2": {"r²SCAN+rVV10": 0.3, "PBEsol": 0.8, "LDA": 1.3}, "saddles_that_it_left": {"LDA": ["Pm, with a vibration of 24i per cm, for a gain of 0.08 meV per formula unit"]}, "what_explains_them_in_r²SCAN+rVV10": {"by_element": {"Ti": {"mean_bond_A": 1.944, "shortest_bond_A": 1.825, "coordination": 5.8, "largest_shift_A": 0.17, "mean_PBEsol_born_charge_along_a_b_c_e": [6.35, 6.26, 5.57]}, "Dy": {"mean_bond_A": 2.18, "shortest_bond_A": 2.119, "coordination": 5.9, "largest_shift_A": 0.01, "mean_PBEsol_born_charge_along_a_b_c_e": [4.52, 3.99, 4.21]}, "O": {"largest_shift_A": 0.56, "mean_PBEsol_born_charge_along_a_b_c_e": [-3.14, -3.07, -2.76]}, "H": {"mean_bond_A": 0.972, "shortest_bond_A": 0.972, "coordination": 1.0, "largest_shift_A": 0.56, "mean_PBEsol_born_charge_along_a_b_c_e": [0.64, 0.49, 0.39]}}, "framework's_bonds": {"ideal": 96, "lost": 1, "new": 0}, "valence_edge": {"over_the_mean_potential_at_the_oxygen_cores_eV": 122.35, "elements'_shares": {"O": 0.96}}, "conduction_edge": {"over_the_mean_potential_at_the_oxygen_cores_eV": 124.92, "elements'_shares": {"Ti": 0.97}}}, "changes": {"from": "anatase TiO₂, stress-free", "1000 over the mean static permittivity": {"r²SCAN+rVV10": 1.3, "PBEsol": 1.3, "LDA": 0.3, "methods_agree_on_the_sign": "too close to tell"}, "the permittivity between fields of ±1 MV/cm along the most polarisable axis": {"r²SCAN+rVV10": -3.7, "PBEsol": -3.1, "LDA": 0.3, "methods_agree_on_the_sign": "too close to tell"}, "the gap, in eV": {"r²SCAN+rVV10": 0.02, "PBEsol": 0.04, "LDA": 0.07, "HSE06": 0.03, "dielectric-dependent hybrid": 0.11, "methods_agree_on_the_sign": "too close to tell"}}, "r²SCAN+rVV10_structure": {"cell_A": [[7.599, 0.0, -0.026], [0.0, 7.589, 0.0], [-0.032, 0.0, 9.723]], "fractional_positions": {"Ti": "0.9989 0.0000 0.9929; 0.2497 0.2489 0.4999; 0.0040 0.2480 0.2480; 0.2364 0.0000 0.7406; 0.0038 0.5000 0.9982; 0.2497 0.7511 0.4999; 0.0040 0.7520 0.2480; 0.2500 0.5000 0.7453; 0.7569 0.2525 0.5013; 0.5079 0.2417 0.2647; 0.7403 0.0000 0.7376; 0.5025 0.5000 0.9924; 0.7569 0.7475 0.5013; 0.5079 0.7583 0.2647; 0.7557 0.5000 0.7482", "Dy": "0.5017 0.0000 0.9992", "O": "0.9840 0.0000 0.2022; 0.2500 0.2529 0.7019; 0.0012 0.2525 0.4547; 0.2326 0.0000 0.9403; 0.2449 0.0000 0.5370; 0.0023 0.2509 0.0435; 0.2471 0.2340 0.2947; 0.0000 0.0000 0.7724; 0.0214 0.5000 0.2048; 0.2500 0.7471 0.7019; 0.0012 0.7475 0.4547; 0.2532 0.5000 0.9525; 0.2508 0.5000 0.5389; 0.0023 0.7491 0.0435; 0.2471 0.7660 0.2947; 0.0038 0.5000 0.7912; 0.5093 0.0000 0.2321; 0.7532 0.2529 0.7021; 0.5022 0.2493 0.4633; 0.7681 0.0000 0.9353; 0.7560 0.0000 0.5335; 0.5157 0.2751 0.0657; 0.7512 0.2704 0.2944; 0.5009 0.0000 0.7679; 0.4433 0.5000 0.2425; 0.7532 0.7471 0.7021; 0.5022 0.7507 0.4633; 0.7571 0.5000 0.9521; 0.7545 0.5000 0.5428; 0.5157 0.7249 0.0657; 0.7512 0.7296 0.2944; 0.5027 0.5000 0.7943", "H": "0.3154 0.5000 0.2452"}}, "notes_on_the_results": {"doubts": ["The cell has a polar distortion in the LDA but not in r²SCAN+rVV10 and PBEsol, so their static permittivities may lie on opposite sides of a polar instability.", "In the LDA the cell is polar, so its permittivity may be a frozen ferroelectric's, and far from that at room temperature."]}, "run_times": ["a search with the learned potential PET-MAD (49 atoms): 293 s on 16 vCPUs (AMD EPYC).", "a search with the learned potential PET-MAD (49 atoms): 379 s on 32 vCPUs (AMD EPYC).", "PBEsol relaxation in VASP, 5 runs (49 atoms): 250 to 966 s each on 32 vCPUs (AMD EPYC, Intel Xeon).", "PBEsol forces on displaced atoms in VASP, 8 runs (49 atoms): 1,335 to 2,348 s each on 32 vCPUs (AMD EPYC, Intel Xeon).", "r²SCAN+rVV10 relaxation in VASP, 2 runs (49 atoms): 860 to 1,332 s each on 32 vCPUs (AMD EPYC, Intel Xeon).", "PBEsol permittivity and Born charges by perturbation theory in VASP, 2 runs (49 atoms): 1,763 to 3,812 s each on 32 vCPUs (AMD EPYC, Intel Xeon).", "r²SCAN+rVV10 forces on displaced atoms in VASP, 6 runs (49 atoms): 837 to 1,507 s each on 32 vCPUs (AMD EPYC, Intel Xeon).", "r²SCAN+rVV10 relaxation under constant forces in VASP (49 atoms): 1,028 s on 32 vCPUs (Intel Xeon).", "r²SCAN+rVV10 levels on a fine mesh in VASP (49 atoms): 1,716 s on 32 vCPUs (AMD EPYC).", "PBEsol relaxation under constant forces in VASP (49 atoms): 410 s on 32 vCPUs (AMD EPYC).", "PBEsol levels on a fine mesh in VASP, 2 runs (49 atoms): 684 to 1,098 s each on 32 vCPUs (Intel Xeon).", "LDA relaxation in VASP, 2 runs (49 atoms): 220 to 489 s each on 32 vCPUs (AMD EPYC, Intel Xeon).", "LDA forces on displaced atoms in VASP, 9 runs (49 atoms): 209 to 2,165 s each on 32 vCPUs (AMD EPYC, Intel Xeon).", "LDA permittivity and Born charges by perturbation theory in VASP (49 atoms): 2,751 s on 32 vCPUs (AMD EPYC).", "LDA relaxation under constant forces in VASP, 2 runs (49 atoms): 462 to 1,097 s each on 32 vCPUs (AMD EPYC).", "LDA levels on a fine mesh in VASP (49 atoms): 763 s on 32 vCPUs (AMD EPYC).", "HSE06 single point in VASP (49 atoms): 1,938 s on 32 vCPUs (AMD EPYC).", "dielectric-dependent hybrid single point in VASP (49 atoms): 1,906 s on 32 vCPUs (AMD EPYC)."]}